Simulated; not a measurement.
{"stack_from_the_bottom_up": "TaSi2(0001) | 7 atomic planes of Ta-terminated rock-salt TaN(111) | TaSi2(0001)", "subject": "The electrical resistance and the adhesion of a thin crystalline layer between two conductors, as at the floor of a via in a chip's wiring.", "series": ["Conductors on both sides of 7 atomic planes of Ta-terminated rock-salt TaN(111) (what changes is the conductor, and with it the match of the lattices)", "Liners between two crystals of TaSi2(0001) (what changes is the liner, which is one sheet, a film of about 1 nm, or a few such films)"], "method": {"structure": "Plane-wave PAW r²SCAN in our DFT code, at 0 K, with a smooth cutoff centred on 510 eV and no spin–orbit coupling. The slab has 139 atoms and 59 Å², with vacuum beyond it and a dipole correction. Its crystals share one plane lattice, at which each bulk was relaxed along the normal. Each lead's outer planes keep that bulk's spacing, and the upper ones move as one block. The rest was relaxed with 12 k-points in the plane and 0.2 eV of Gaussian smearing, without spin.", "search": "The learned potentials PET-MAD-XS and PET-MAD proposed forms, in 405 relaxations and short anneals. Those varied each crystal's translation and twin, and the number of each lead's atoms at its face (by whole formula units), which come from or go to its bulk. 2 of 2 independent searches ended within 0.01 J/m² of PET-MAD's lowest. r²SCAN relaxed 3 forms, and the lowest that kept both leads' crystals whole is given, whose start PET-MAD had put 0.01 J/m² over its own. The faces, their terminations and orientation, and the repeat were chosen, and not searched. The interfaces were kept sharp, so mixing and reaction weren't tried. A separate search, which let N move, follows the structure.", "resistance": "Landauer transmission at zero bias between two semi-infinite perfect crystals, from plane-wave PAW DFT in our DFT code, in r²SCAN, PBEsol, LAK (the meta-GGA of Lebeda, Aschebrock and Kümmel) and PBEsol+SOC (with spin–orbit coupling), all on one structure. The junction's potential comes from a slab of 301 atoms, with about 15 Å or more of each crystal, k-points that span 38 Å or more, a Gaussian smearing of 0.1 eV and no search for lower electronic states. Each crystal's potential comes from a bulk run of its own. The plane waves fade out smoothly around 510 eV in r²SCAN, 480 eV in PBEsol, 570 eV in LAK and 480 eV in PBEsol+SOC. The conductance per area, G, is averaged over the electrons' energies at 300 K, with the atoms at rest, and is summed over 100 inequivalent k-points in r²SCAN, on a fixed mesh of 14×14. With G₁ and G₂ the perfect crystals' ballistic conductances, the specific resistance is 1/G − (1/G₁ + 1/G₂)/2, a formula that takes the arriving electrons' directions to be randomised. 1 fΩ m² is 10⁻¹⁵ Ω m².", "adhesion": "The work of adhesion parts two materials. A bare lead is left with a perfect, pure face, for which any atoms come from or go to its bulk, and a film stays on its other side. Each half keeps the stack's plane lattice, and was shaken and relaxed by r²SCAN, with no search for reconstructions. The energies are single points with 28 k-points and 0.15 eV of smearing, extrapolated to none, each with a search for lower electronic states, which tries other magnetic orders in r²SCAN only. PBEsol and RPBE use r²SCAN's structures, scaled evenly to their own mean volume of the two leads."}, "checks_and_errors": {"resistance": "This method missed its lab check. On sharp joins of 27 pairs of elemental metals, the main method differed from the resistances measured in cold, mostly sputtered multilayers by a factor of 1.8 on average, with 16 too high, and several off by over threefold. A magnet counted by a quarter of the sum of its two spins' resistances. Without the 4 pairs that mix most in those samples the mean factor was 1.6. Where two pairs' measurements differ by over 75%, it ordered them rightly 83% of the time. Through a layer of h-BN it was many orders of magnitude under the one measurement, whose transferred sheet may not have been in clean contact. We found no usable measurement for a conducting liner, a residue or a compound's join. As a second code, SIESTA with TBtrans repeated 88 of our smaller junctions in PBEsol, on the same structures and by the same formula. Of those, 53 had a liner or residue, and 81 were drawn at random. It gave no result on 2 more. It hadn't finished 2 more. Our DFT code's whole resistance differed from SIESTA's by a median 1.9%, and by at most 17%.", "adhesion": "Works of adhesion missed our lab check, on 12 similar pairs, nearly all with Cu. Clean cells at 0 K differed from the measurements, most of which were made hot, by 99% of their size on average (10 too high).", "our_tests_of_these_stacks": "In 12 stacks, longer leads with refined k-points moved the resistance by under 4%, but by 9% through graphene. In eight, denser k-points moved the work by under 1%. Relaxing 4 Å more of each lead moved the work by up to 3%, and the resistance by up to 4% in six joins and by 5, 9 and 21% through three crystalline films. In 11 such stacks drawn at random, a search of twice the effort from another seed found a form over 0.01 J/m² lower once, by 0.08 J/m². The match matters more: Mo(001) | TiN(001) | Mo(001) had about three times the resistance and twice the adhesion with Mo[100] along TiN[110], atom for atom, as with their cube axes aligned, at 8:9 cells. ", "limits": "The film has no vacancies or grain boundaries, and its atoms are at rest, so it lacks a real film's own resistivity, and its resistance needn't rise with its thickness. A real liner is often amorphous, off its formula or oxidised. A small repeat has no widely spaced misfit dislocations, and fixes the crystals' orientation and strain. The given work keeps TaN's Ta face ideal, both in the stack and bare, though the bare face is only a local minimum. "}, "layers_in_r²SCAN": {"lower TaSi2": {"crystal": "C40", "surface_cells": 3, "principal_strains_in_the_plane_percent": [-0.2, -0.2], "strain_along_the_normal_percent": 0.1}, "TaN": {"crystal": "rock salt", "surface_cells": 7, "principal_strains_in_the_plane_percent": [0.4, 0.4], "height_from_its_lowest_atom_to_its_highest_A": 7.88, "mean_and_largest_distance_of_an_atom_from_its_crystal's_site_A": [0.15, 0.35], "least_angle_between_its_closest_rows_of_metal_or_Si_atoms_and_those_of_the_crystal_below_deg": 17}, "upper TaSi2": {"crystal": "C40", "surface_cells": 3, "principal_strains_in_the_plane_percent": [-0.2, -0.2], "strain_along_the_normal_percent": 0.1, "least_angle_between_its_closest_rows_of_metal_or_Si_atoms_and_those_of_the_crystal_below_deg": 17}, "atoms_added_to_the_lower_and_the_upper_lead's_perfect_face": [0, 0]}, "resistance": {"by_method": {"r²SCAN": {"specific_resistance_fOhm_m2": 4.82, "conductance_per_fOhm_m2": 0.1289, "perfect_crystal's_ballistic_conductance_per_fOhm_m2": 0.34, "percent_of_channels_reflected": 62.1, "change_in_the_resistance_on_every_other_k_point_percent": -6.0}, "PBEsol": {"specific_resistance_fOhm_m2": 4.7, "conductance_per_fOhm_m2": 0.132, "perfect_crystal's_ballistic_conductance_per_fOhm_m2": 0.347, "percent_of_channels_reflected": 62.0, "change_in_the_resistance_on_every_other_k_point_percent": -5.4}, "LAK": {"specific_resistance_fOhm_m2": 4.77, "conductance_per_fOhm_m2": 0.1294, "perfect_crystal's_ballistic_conductance_per_fOhm_m2": 0.339, "percent_of_channels_reflected": 61.8, "program's_estimate_of_the_k_sum's_error_in_the_conductance_percent": 1.0}, "PBEsol+SOC": {"specific_resistance_fOhm_m2": 4.79, "conductance_per_fOhm_m2": 0.1293, "perfect_crystal's_ballistic_conductance_per_fOhm_m2": 0.339, "percent_of_channels_reflected": 61.9, "change_in_the_resistance_on_every_other_k_point_percent": -5.4}}, "range_across_methods_as_percent_of_their_mean": 2.5, "what_it_adds_to_a_via_of_10_by_10_nm_in_r²SCAN_ohm": 48.2}, "adhesion": {"lower TaSi2 | TaN": {"work_of_adhesion_J_m2": {"r²SCAN": 4.79, "PBEsol": 4.96, "RPBE": 4.17}, "work_functions_of_the_parted_faces_in_r²SCAN_eV": {"lower half": 4.2, "upper half": 4.89}}, "TaN | upper TaSi2": {"work_of_adhesion_J_m2": {"r²SCAN": 4.83, "PBEsol": 4.99, "RPBE": 4.21}, "work_functions_of_the_parted_faces_in_r²SCAN_eV": {"lower half": 4.91, "upper half": 4.2}}}, "other_low_forms": [{"r²SCAN_energy_over_the_given_form_J_m2": 0.035, "r²SCAN_specific_resistance_fOhm_m2": 4.28}], "with_copper_for_comparison": {"Cu(111) | 7 atomic planes of Ta-terminated rock-salt TaN(111) | Cu(111)": {"specific_resistance_fOhm_m2": {"r²SCAN": 2.15, "PBEsol": 2.08, "LAK": 2.22}, "least_work_of_adhesion_J_m2": {"r²SCAN": 4.02, "PBEsol": 4.27, "RPBE": 3.26}, "notes": ["These values are for the TaN's ideal Ta face. The lowest form that we found with N moved out from beneath such a face (2 N at the lower face and 2 N at the upper face, where each plane has 9 sites) is 0.63 J/m² lower in r²SCAN (8% of the two interfaces' summed works). Its resistance in fΩ m² is 3.26 in r²SCAN, 3.02 in PBEsol and 3.39 in LAK. Parting that form where it has such N takes 3.08 and 3.06 J/m² in r²SCAN, counted to bare TaN that keeps the moved N, and not to the ideal bare face, which mostly lies higher. That form also has the other twin and another number of atoms at a conductor's face."]}}, "bonds_and_charges_in_r²SCAN": {"lower TaSi2 | TaN": {"spacing_of_the_two_first_layers_A": 2.3, "their_ranges_of_heights_A": [0.44, 0.17], "pairs_of_the_two_materials": {"Si-N": {"shortest_A": 3.55}, "Si-Ta": {"shortest_A": 2.48, "within_3.07_A": {"per_nm2": 22.0, "mean_A": 2.74}}, "Ta-N": {"shortest_A": 3.74}, "Ta-Ta": {"shortest_A": 2.71, "within_3.48_A": {"per_nm2": 10.2, "mean_A": 2.91}}}, "atoms_at_the_interface": {"lower TaSi2": {"Si": {"atoms": 6, "mean_bader_charge_e": -0.66}, "Ta": {"atoms": 3, "mean_bader_charge_e": 0.7}}, "TaN": {"Ta": {"atoms": 7, "mean_bader_charge_e": 1.14}}}}, "TaN | upper TaSi2": {"spacing_of_the_two_first_layers_A": 2.28, "their_ranges_of_heights_A": [0.31, 0.48], "pairs_of_the_two_materials": {"N-Si": {"shortest_A": 3.47}, "N-Ta": {"shortest_A": 3.75}, "Ta-Si": {"shortest_A": 2.48, "within_3.07_A": {"per_nm2": 22.0, "mean_A": 2.73}}, "Ta-Ta": {"shortest_A": 2.71, "within_3.48_A": {"per_nm2": 10.2, "mean_A": 2.86}}}, "atoms_at_the_interface": {"TaN": {"Ta": {"atoms": 7, "mean_bader_charge_e": 1.15}}, "upper TaSi2": {"Ta": {"atoms": 3, "mean_bader_charge_e": 0.68}, "Si": {"atoms": 6, "mean_bader_charge_e": -0.66}}}}, "the leads' deeper relaxed planes": {"lower TaSi2": {"Si": {"atoms": 12, "mean_bader_charge_e": -0.47}, "Ta": {"atoms": 6, "mean_bader_charge_e": 0.95}}, "upper TaSi2": {"Ta": {"atoms": 6, "mean_bader_charge_e": 0.94}, "Si": {"atoms": 12, "mean_bader_charge_e": -0.47}}}, "net_bader_charge_e_per_nm2": {"lower TaSi2": -3.0, "TaN": 6.2, "upper TaSi2": -3.1}}, "notes": ["These values are for the TaN's ideal Ta face. The lowest form that we found with N moved out from beneath such a face (1 N at the lower face and 1 N at the upper face, where each plane has 7 sites) is 0.32 J/m² lower in r²SCAN (3% of the two interfaces' summed works). Its resistance in fΩ m² is 6.42 in r²SCAN, 6.11 in PBEsol and 6.62 in LAK. Parting that form where it has such N takes 4.28 and 4.36 J/m² in r²SCAN, counted to bare TaN that keeps the moved N, and not to the ideal bare face, which mostly lies higher."], "structure": {"about": "The relaxed slab. Its first 18 atoms and its next 18 are perfect crystal, which the lower and the upper lead continue.", "cell_A": [[8.2573, 0.0, 0.0], [-4.1287, 7.1511, 0.0], [0.0, 0.0, 43.0]], "atoms_A": [["Si", 1.41, 0.058, 8.687], ["Si", 1.41, 4.826, 8.687], ["Si", 5.539, 2.442, 8.687], ["Si", 2.719, 7.093, 8.687], ["Si", -1.41, 4.709, 8.687], ["Si", 2.719, 2.325, 8.687], ["Ta", 4.129, 4.767, 8.687], ["Ta", 0.0, 2.384, 8.687], ["Ta", 4.129, 0.0, 8.687], ["Si", 0.756, 1.192, 6.5], ["Si", 0.756, 5.959, 6.5], ["Si", 4.884, 3.576, 6.5], ["Si", 3.373, 5.959, 6.5], ["Si", -0.756, 3.576, 6.5], ["Si", 3.373, 1.192, 6.5], ["Ta", 6.193, 1.192, 6.5], ["Ta", -2.064, 5.959, 6.5], ["Ta", 2.064, 3.576, 6.5], ["Ta", -3.521, 6.582, 34.134], ["Ta", 0.608, 4.198, 34.134], ["Ta", 4.736, 1.814, 34.134], ["Si", -0.802, 1.873, 34.134], ["Si", -0.802, 6.64, 34.134], ["Si", 3.326, 4.256, 34.134], ["Si", -2.111, 4.14, 34.134], ["Si", 2.018, 1.756, 34.134], ["Si", 2.018, 6.523, 34.134], ["Ta", 6.801, 0.622, 36.321], ["Ta", -1.457, 5.39, 36.321], ["Ta", 2.672, 3.006, 36.321], ["Si", 3.981, 5.39, 36.321], ["Si", -0.148, 3.006, 36.321], ["Si", 3.981, 0.622, 36.321], ["Si", 1.363, 0.622, 36.321], ["Si", 1.363, 5.39, 36.321], ["Si", 5.492, 3.006, 36.321], ["Si", -2.729, 7.114, 15.475], ["Si", 1.364, 4.739, 15.43], ["Si", 5.466, 2.433, 15.032], ["Si", 6.998, 0.148, 15.328], ["Si", -1.552, 4.729, 15.368], ["Si", 2.83, 2.265, 15.385], ["Ta", 4.054, 4.696, 15.234], ["Ta", -0.006, 2.473, 15.212], ["Ta", 0.096, 7.128, 15.228], ["Si", 0.786, 1.196, 13.092], ["Si", 0.759, 5.952, 13.071], ["Si", 4.873, 3.624, 13.004], ["Si", 3.36, 5.967, 13.101], ["Si", -0.782, 3.588, 13.059], ["Si", 3.373, 1.165, 13.066], ["Ta", 6.218, 1.174, 13.016], ["Ta", -2.066, 5.97, 13.103], ["Ta", 2.059, 3.573, 13.118], ["Si", -2.712, 4.738, 10.864], ["Si", 1.406, 2.342, 10.893], ["Si", 1.405, 7.086, 10.861], ["Si", -1.402, 2.446, 10.865], ["Si", 2.719, 0.043, 10.884], ["Si", 2.725, 4.809, 10.892], ["Ta", -0.003, -0.001, 10.885], ["Ta", 0.004, 4.77, 10.874], ["Ta", 4.127, 2.379, 10.875], ["Ta", 2.47, 3.418, 17.642], ["Ta", -0.329, 4.49, 17.572], ["Ta", 5.006, 5.457, 17.677], ["Ta", 1.957, 6.387, 17.523], ["Ta", 3.075, 0.406, 17.648], ["Ta", 0.13, 1.245, 17.622], ["Ta", 5.525, 2.394, 17.507], ["N", 3.221, 5.187, 18.893], ["N", 0.252, 6.252, 18.924], ["N", 1.36, 0.091, 19.037], ["N", 6.605, 0.979, 18.851], ["N", 3.822, 2.013, 18.788], ["N", 0.666, 2.958, 18.861], ["N", -2.183, 3.968, 18.883], ["Ta", 4.147, 3.661, 20.122], ["Ta", 1.438, 4.66, 20.091], ["Ta", -1.569, 5.74, 19.938], ["Ta", 3.686, 6.881, 20.298], ["Ta", 4.944, 0.792, 20.27], ["Ta", 2.049, 1.864, 20.172], ["Ta", -1.036, 2.589, 20.22], ["N", 4.966, 5.386, 21.228], ["N", 1.789, 6.372, 21.419], ["N", 3.065, 0.269, 21.34], ["N", 0.359, 1.469, 21.469], ["N", 5.499, 2.637, 21.489], ["N", 2.514, 3.548, 21.598], ["N", -0.403, 4.425, 21.335], ["Ta", -2.173, 4.331, 22.737], ["Ta", 3.261, 5.306, 22.659], ["Ta", 0.024, 6.125, 22.735], ["Ta", -2.812, 7.076, 22.639], ["Ta", 6.653, 1.061, 22.511], ["Ta", 3.73, 2.033, 22.546], ["Ta", 0.734, 3.187, 22.81], ["N", -1.68, 6.11, 24.135], ["N", 3.655, 6.961, 23.998], ["N", 4.909, 0.751, 23.909], ["N", 1.93, 1.735, 23.861], ["N", -1.001, 2.725, 23.89], ["N", 4.284, 3.722, 23.881], ["N", 1.43, 4.941, 23.909], ["Ta", -0.489, 4.598, 25.077], ["Ta", 4.847, 5.441, 25.192], ["Ta", 1.887, 6.588, 25.314], ["Ta", 3.107, 0.602, 25.383], ["Ta", 0.228, 1.413, 25.295], ["Ta", 5.595, 2.491, 25.179], ["Ta", 2.459, 3.509, 25.19], ["Ta", -3.574, 6.689, 27.598], ["Ta", 0.7, 4.151, 27.563], ["Ta", 4.618, 1.757, 27.593], ["Si", -0.958, 1.857, 27.5], ["Si", -0.647, 6.392, 27.441], ["Si", 3.396, 4.362, 27.426], ["Si", -2.125, 4.233, 27.318], ["Si", 1.939, 1.865, 27.417], ["Si", 1.955, 6.53, 27.793], ["Ta", 6.811, 0.649, 29.806], ["Ta", -1.476, 5.379, 29.712], ["Ta", 2.694, 3.007, 29.718], ["Si", 3.985, 5.407, 29.761], ["Si", -0.18, 3.007, 29.716], ["Si", 3.977, 0.615, 29.772], ["Si", 1.376, 0.634, 29.744], ["Si", 1.373, 5.329, 29.813], ["Si", 5.486, 3.006, 29.728], ["Ta", 4.74, 4.202, 31.945], ["Ta", 0.606, 1.811, 31.937], ["Ta", 0.606, 6.579, 31.945], ["Si", 3.33, 6.522, 31.959], ["Si", -0.798, 4.152, 31.929], ["Si", 3.324, 1.772, 31.936], ["Si", -2.112, 6.625, 31.928], ["Si", 2.028, 4.221, 31.954], ["Si", 6.136, 1.886, 31.959]]}, "forms_with_N_moved_into_an_interface": {"method": "A separate search moved N from the plane just beneath either Ta face into the interface, and left vacancies. An N counts as moved if it ends beyond the outer Ta plane's mean height. In 225 relaxations, the learned potentials PET-MAD-XS and PET-MAD varied how many moved, their places and the crystals' translation. r²SCAN relaxed their lowest form for 5 counts of moved N. The share between the two faces is the potentials' choice, and an energy covers both. N wasn't taken from deeper planes or dissolved in a neighbour, so a lower form may well exist, and no barrier was calculated. The single points, transmissions and partings are made as for the given form, and the last two only where this one is lower.", "r²SCAN_energy_over_the_lowest_ideal_form_on_the_relaxations'_k_points_J_m2": {"1 N at the lower face and 0 at the upper": -0.15, "1 N at the lower face and 1 at the upper": -0.32, "2 N at the lower face and 1 at the upper": -0.3, "2 N at the lower face and 2 at the upper": -0.2, "3 N at the lower face and 2 at the upper": 0.01}, "the_lowest": {"form": "At lower TaSi2 | TaN, 1 N, for a plane's 7, lies 1.0 Å beyond the mean height of the TaN's outer Ta plane, and 1.9 Å from the nearest atom (Si) of the other material. At TaN | upper TaSi2, 1 N, for a plane's 7, lies 1.1 Å beyond the mean height of the TaN's outer Ta plane, and 1.9 Å from the nearest atom (Si) of the other material.", "single_point_energy_over_the_given_form_J_m2": {"r²SCAN": -0.32, "PBEsol": -0.24, "RPBE": -0.29}, "specific_resistance_fOhm_m2": {"r²SCAN": 6.42, "PBEsol": 6.11, "LAK": 6.62}, "work_of_adhesion_with_the_moved_N_left_on_the_TaN_J_m2": {"lower TaSi2 | TaN": {"r²SCAN": 4.28, "PBEsol": 4.53, "RPBE": 3.69}, "TaN | upper TaSi2": {"r²SCAN": 4.36, "PBEsol": 4.6, "RPBE": 3.75}}, "notes": ["Its work is counted to a bare face that keeps that N, whereas the given form's is counted to the ideal one. So it can be the smaller though this stack is lower, and a cut that takes the N from the TaN wasn't tried.", "The TaN's distortion and the other material's face can change too, so the changes in energy and resistance needn't be the moved N's alone."], "structure": {"about": "The relaxed slab. Its first 18 atoms and its next 18 are perfect crystal, which the lower and the upper lead continue.", "cell_A": [[8.2573, 0.0, 0.0], [-4.1287, 7.1511, 0.0], [0.0, 0.0, 43.0]], "atoms_A": [["Si", 1.41, 0.058, 8.687], ["Si", 1.41, 4.826, 8.687], ["Si", 5.539, 2.442, 8.687], ["Si", 2.719, 7.093, 8.687], ["Si", -1.41, 4.709, 8.687], ["Si", 2.719, 2.325, 8.687], ["Ta", 4.129, 4.767, 8.687], ["Ta", 0.0, 2.384, 8.687], ["Ta", 4.129, 0.0, 8.687], ["Si", 0.756, 1.192, 6.5], ["Si", 0.756, 5.959, 6.5], ["Si", 4.884, 3.576, 6.5], ["Si", 3.373, 5.959, 6.5], ["Si", -0.756, 3.576, 6.5], ["Si", 3.373, 1.192, 6.5], ["Ta", 6.193, 1.192, 6.5], ["Ta", -2.064, 5.959, 6.5], ["Ta", 2.064, 3.576, 6.5], ["Ta", 6.925, 0.26, 34.184], ["Ta", -1.332, 5.028, 34.184], ["Ta", 2.797, 2.644, 34.184], ["Si", 5.515, 2.703, 34.184], ["Si", 1.387, 0.319, 34.184], ["Si", 1.387, 5.086, 34.184], ["Si", 4.207, 4.969, 34.184], ["Si", 0.078, 2.586, 34.184], ["Si", 4.207, 0.202, 34.184], ["Ta", 4.861, 1.452, 36.371], ["Ta", -3.396, 6.22, 36.371], ["Ta", 0.732, 3.836, 36.371], ["Si", 2.041, 6.22, 36.371], ["Si", -2.088, 3.836, 36.371], ["Si", 2.041, 1.452, 36.371], ["Si", -0.576, 1.452, 36.371], ["Si", -0.576, 6.22, 36.371], ["Si", 3.552, 3.836, 36.371], ["Si", 1.452, -0.004, 15.424], ["Si", 1.196, 4.811, 15.048], ["Si", 5.591, 2.401, 15.499], ["Si", 2.637, 7.133, 15.432], ["Si", -1.384, 4.655, 15.456], ["Si", 2.859, 2.369, 15.128], ["Ta", 4.087, 4.793, 15.218], ["Ta", 0.111, 2.373, 15.213], ["Ta", 4.113, 0.011, 15.289], ["Si", 0.761, 1.174, 13.073], ["Si", 0.744, 6.017, 13.022], ["Si", 4.899, 3.57, 13.065], ["Si", 3.364, 5.966, 13.074], ["Si", -0.76, 3.573, 13.071], ["Si", 3.396, 1.144, 13.026], ["Ta", 6.222, 1.202, 13.121], ["Ta", -2.095, 5.94, 13.108], ["Ta", 2.06, 3.569, 13.016], ["Si", -2.726, 4.718, 10.892], ["Si", 1.405, 2.318, 10.863], ["Si", 1.422, 7.126, 10.865], ["Si", -1.41, 2.43, 10.893], ["Si", 2.711, 0.032, 10.876], ["Si", 2.726, 4.834, 10.867], ["Ta", 0.001, -0.004, 10.88], ["Ta", 0.001, 4.77, 10.878], ["Ta", 4.125, 2.382, 10.872], ["Ta", 4.071, 7.012, 17.555], ["Ta", 5.241, 0.856, 17.706], ["Ta", 2.25, 1.831, 17.597], ["Ta", -0.705, 2.961, 17.739], ["Ta", 4.695, 3.855, 17.834], ["Ta", 1.796, 4.922, 17.555], ["Ta", -1.337, 5.989, 17.681], ["N", 0.399, 1.527, 18.922], ["N", 5.878, 2.465, 19.047], ["N", 3.079, 3.514, 16.645], ["N", -0.047, 4.684, 18.893], ["N", -3.015, 5.587, 18.975], ["N", 2.293, 6.636, 18.916], ["N", 3.561, 0.429, 18.952], ["Ta", 1.678, 0.221, 20.045], ["Ta", 6.964, 1.137, 20.355], ["Ta", 3.925, 2.283, 20.034], ["Ta", 1.28, 3.254, 19.999], ["Ta", -1.778, 4.151, 20.333], ["Ta", 3.423, 5.114, 20.065], ["Ta", 0.622, 6.22, 20.316], ["N", 2.3, 1.834, 21.437], ["N", -0.384, 2.756, 21.433], ["N", 4.606, 3.903, 21.498], ["N", 1.806, 4.761, 21.514], ["N", -1.33, 6.04, 21.32], ["N", 4.145, 6.87, 21.391], ["N", 5.025, 0.897, 21.424], ["Ta", 3.382, 0.379, 22.779], ["Ta", 0.671, 1.358, 22.84], ["Ta", 5.942, 2.492, 22.52], ["Ta", 2.913, 3.432, 22.867], ["Ta", -0.106, 4.588, 22.54], ["Ta", -2.947, 5.672, 22.803], ["Ta", 2.279, 6.646, 22.558], ["N", 4.227, 2.173, 23.927], ["N", 1.16, 2.917, 26.337], ["N", -1.797, 4.119, 23.946], ["N", 3.443, 5.197, 23.943], ["N", 0.651, 6.144, 23.978], ["N", 0.976, 3.257, 23.859], ["N", 7.025, 1.152, 23.914], ["Ta", 5.258, 0.808, 25.145], ["Ta", 2.323, 1.777, 25.063], ["Ta", -0.641, 2.809, 25.299], ["Ta", 4.734, 3.865, 25.328], ["Ta", 1.741, 4.718, 25.366], ["Ta", -1.209, 5.966, 25.133], ["Ta", 4.11, 6.849, 25.135], ["Ta", 6.913, 0.285, 27.572], ["Ta", -1.301, 4.925, 27.645], ["Ta", 2.812, 2.702, 27.674], ["Si", 5.592, 2.551, 27.407], ["Si", 1.487, 0.164, 27.345], ["Si", 1.383, 5.204, 27.834], ["Si", 4.072, 5.151, 27.438], ["Si", 0.03, 2.554, 27.778], ["Si", 4.078, 0.208, 27.386], ["Ta", 4.817, 1.46, 29.739], ["Ta", -3.367, 6.205, 29.757], ["Ta", 0.727, 3.835, 29.861], ["Si", 2.042, 6.291, 29.855], ["Si", -2.091, 3.82, 29.793], ["Si", 2.022, 1.436, 29.801], ["Si", -0.566, 1.384, 29.85], ["Si", -0.576, 6.212, 29.8], ["Si", 3.55, 3.848, 29.814], ["Ta", 2.799, 5.029, 31.994], ["Ta", -1.333, 2.638, 31.994], ["Ta", 2.796, 0.257, 32.004], ["Si", 5.498, 0.241, 32.001], ["Si", -2.742, 4.975, 31.977], ["Si", 1.399, 2.573, 32.006], ["Si", 0.088, 0.278, 31.999], ["Si", 0.072, 5.095, 32.006], ["Si", 4.208, 2.688, 31.974]]}}}, "run_times": ["r²SCAN relaxation of a bulk crystal, in our DFT code (9 atoms): 17 s on 16 vCPUs (AMD EPYC).", "r²SCAN relaxation of a bulk crystal, in our DFT code (2 atoms): 6 s on 8 vCPUs (AMD EPYC).", "r²SCAN relaxation of the bulk crystals on their common plane lattice, in our DFT code (9 atoms): 40 s on 16 vCPUs (AMD EPYC).", "search for the stack's forms with the learned potentials PET-MAD-XS and PET-MAD, 2 runs (139 atoms): 885 to 1,259 s each on 16 vCPUs (AMD EPYC, Intel Xeon).", "r²SCAN relaxation of the stack, in our DFT code, 3 runs (139 atoms): 1,893 to 3,542 s each on 16 vCPUs (Intel Xeon).", "r²SCAN single point, in our DFT code, 6 runs (94 to 139 atoms): 90 to 252 s each on one H100.", "r²SCAN relaxation of one of the parted halves, in our DFT code, 4 runs (45 to 94 atoms): 73 to 400 s each on 16 vCPUs (AMD EPYC, Intel Xeon).", "r²SCAN single point, in our DFT code, 3 runs (45 atoms): 1,033 to 1,983 s each on 16 vCPUs (AMD EPYC, Intel Xeon).", "PBEsol relaxation of a bulk crystal, in our DFT code (9 atoms): 29 s on 16 vCPUs (Intel Xeon).", "PBEsol single point, in our DFT code, 3 runs (45 atoms): 172 to 256 s each on 16 vCPUs (AMD EPYC).", "RPBE relaxation of a bulk crystal, in our DFT code (9 atoms): 120 s on 16 vCPUs (Intel Xeon).", "RPBE single point, in our DFT code, 3 runs (45 atoms): 190 to 448 s each on 16 vCPUs (AMD EPYC, Intel Xeon).", "r²SCAN single point, in our DFT code, in which at least one calculation stopped for want of memory, 4 runs: 458 to 1,553 s each on 16 vCPUs (AMD EPYC, Intel Xeon).", "r²SCAN single point, in our DFT code (94 atoms): 1,847 s on 32 vCPUs (AMD EPYC).", "PBEsol single point, in our DFT code, in which at least one calculation stopped for want of memory, 4 runs: 182 to 535 s each on 16 vCPUs (AMD EPYC, Intel Xeon).", "PBEsol single point, in our DFT code (94 atoms): 510 s on 32 vCPUs (Intel Xeon).", "RPBE single point, in our DFT code, in which at least one calculation stopped for want of memory, 4 runs: 167 to 664 s each on 16 vCPUs (AMD EPYC, Intel Xeon).", "RPBE single point, in our DFT code, 5 runs (94 to 139 atoms): 43 to 63 s each on one H100.", "PBEsol single point, in our DFT code, 5 runs (94 to 139 atoms): 35 to 62 s each on one H100.", "RPBE single point, in our DFT code (94 atoms): 735 s on 32 vCPUs (AMD EPYC 9755).", "r²SCAN transmission in our DFT code, 3 runs (301 atoms): 160 to 171 s each on one H100.", "PBEsol transmission in our DFT code, 2 runs (301 atoms): 148 to 150 s each on one H100.", "LAK transmission in our DFT code, 3 runs (301 atoms): 196 to 617 s each on one H100.", "transmission in our DFT code, with no result as it ran out of memory: 242 s on one H100.", "PBEsol+SOC transmission in our DFT code, in which at least one calculation stopped for want of memory: 9 s on 32 vCPUs (Intel Xeon).", "PBEsol+SOC transmission in our DFT code (301 atoms): 962 s on one H100.", "search for forms with N moved into an interface with the learned potentials PET-MAD-XS and PET-MAD (139 atoms): 466 s on 16 vCPUs (Intel Xeon).", "r²SCAN relaxation of the stack, in our DFT code, 5 runs (139 atoms): 45 to 70 s each on one H100.", "r²SCAN relaxation of one of the parted halves, in our DFT code, 3 runs (45 to 94 atoms): 14 to 20 s each on one H100."]}